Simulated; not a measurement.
{"formula": "Ti2MoPt", "space_group": "P4/mmm", "property": "plasma frequency and Fermi velocity", "method": {"name": "r²SCAN", "program": "The DFT code and BoltzTraP2 26.3.1", "known_error": "In our tests on 28 metals, its plasma frequencies missed the measured ones by 13% in the median and were mostly too high, most of all in the magnets Fe and FeSn, at 1.7 and 2.6 times the measured."}, "notes": ["BoltzTraP2 interpolated the bands from 305 irreducible k-points. The sums over the Fermi surface are at 300 K, without spin–orbit coupling. The plasma frequency is Drude's, unscreened. All electrons are taken to have one mean free path λ, which isn't calculated. Correlations that make electrons heavier are left out."], "structure": {"cell": {"a": 4.385, "c": 3.212}, "sites": [["Ti", "2e", 0, 0.5, 0.5], ["Mo", "1a", 0, 0, 0], ["Pt", "1c", 0.5, 0.5, 0]], "relaxed_in": "r²SCAN", "starting_structure": "a calculated one from the Open Quantum Materials Database"}, "values": {"plasma_frequency_eV": 4.94, "rms_fermi_velocity_1e5_m_per_s": 5.29, "resistivity_times_mean_free_path_1e-16_ohm_m2": 11.5, "lowest_plasma_frequency_eV": 4.19, "highest_plasma_frequency_eV": 6.16, "resistivity_times_mean_free_path_along_best_axis_1e-16_ohm_m2": 8.08, "resistivity_times_mean_free_path_along_worst_axis_1e-16_ohm_m2": 14.5}, "ground_state": {"method": "r²SCAN", "program": "dft", "energy_above_hull_meV_per_atom": 30, "magnetic_order": "none"}, "notes_on_the_results": {"notes": ["The plasma frequency is 4.19 eV in the ab plane and 6.16 along c, with a root mean square of 4.94. On their own k-mesh, these sums have 0.51 states per eV and atom at the Fermi level.", "The resistivity times λ is 14.5 × 10⁻¹⁶ Ω m² in the ab plane and 8.08 along c, with a harmonic mean of 11.5.", "The remaining notes are on the crystal's structure and ground state.", "The crystal lies 30 meV per atom above another structure of this formula, one from the Materials Project in space group Fm-3m."]}, "run_times": {"this_property": ["r²SCAN single point with band energies, 3 runs (4 atoms, 686 k-points): from 8 s (bands at 125 k-points) to 13 s (bands at 320 k-points) on 4 vCPUs (AMD EPYC), summing to 30 s.", "BoltzTraP2, band interpolation and Boltzmann transport, 2 runs (4 atoms, 5 bands): 7 s (125 irreducible k-points) and 7 s (305 irreducible k-points) on 4 vCPUs (AMD EPYC).", "Together these used 2.9 vCPU-minutes."]}}